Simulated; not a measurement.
{"material": "amorphous In₁₇Sb₉S₇₄", "family": "infrared chalcogenide glasses", "design": {"base": "S", "second": "In", "second_percent": 17, "third": "Sb", "third_percent": 9, "fourth": null, "fourth_percent": 0}, "nominal_atomic_percent": {"In": 17.0, "S": 74.0, "Sb": 9.0}, "method": "One cell of this glass. A learned potential (a NEP) made a melt of about 100 atoms at 1400 K. The DFT code then cooled it on r²SCAN+rVV10's own forces, from 1200 to 300 K at 14 K/ps under 0.3 GPa, at Γ, with large-core PAW datasets, a cutoff of 300 eV, a smearing of 0.15 eV, steps of 7 fs and a loose convergence of the electrons. It then relaxed the atoms and the volume at 0 K, with its usual datasets. One cell's values scatter about the glass's. The load was chosen to bring six trial glasses near their measured densities when a learned potential cooled them. So fast a quench leaves more disorder than a real glass has, and the composition may really crystallise or unmix. The DFT code calculated the cells in r²SCAN+rVV10 at Γ, without spin. A cell counts as relaxed if no force is over 0.15 eV/Å. A learned potential proposes how the ions follow a strain or a field, and directions in which it slides are pinned. That can leave one cell's modulus a fifth too high. The moduli are Voigt's averages, an upper bound. Neighbours are counted within 0.4 Å of the sum of their covalent radii but not across four-membered rings, and their means are over the atoms. The mean bond length averages each kind of bond's median. The formation energy is from the elements' crystals, in the same build and at the same cutoff but on their own k-meshes, with no correction. The electrons' responses are plain r²SCAN's. ε∞ and the Born charges are by perturbation theory, on a shifted 2×2×2 mesh. The spectrum is the DFT code's, of independent electrons on a 2×2×2 mesh, with the empty bands raised by HSE06's shift. Tauc's line is fitted where α is 100,000 to 400,000 per cm. The index is at 1550 nm, from that spectrum alone. The index leaves out the defects' absorption, below the Tauc gap or under 0.25 eV in r²SCAN. From that cut up to the foot of the range of Tauc's fit, or to 0.2 eV above the cut if that is higher, ε₂ is capped by a curve of Tauc's form, (1 − cut/E)², which is scaled to meet the spectrum there, so that ε₂ falls to zero with no step. That shape is a choice. The cut, and the share of ε₂ that the cap keeps, are the whole glass's. A nearly gapless cell's index can be a fifth from the others'. In plain r²SCAN this cell's gap is 1.51 eV at Γ, but 1.43 eV on the spectrum's mesh, so a gap at Γ overstates its band gap.", "check_against_measurements": "None of these values has been checked against measurements.", "atoms_in_the_cell": {"In": 17, "S": 74, "Sb": 9}, "density_g_per_cm3": 3.36, "youngs_modulus_gpa": null, "mean_coordination": 2.82, "mean_bond_length_angstrom": 2.409, "formation_energy_ev_per_atom": -0.255, "static_dielectric_constant": 11.314, "refractive_index": 2.366, "tauc_gap_ev": 2.022, "bulk_modulus_gpa": null, "shear_modulus_gpa": null, "electronic_dielectric_constant": 6.023, "hse06_gap_between_levels_at_gamma_ev": 2.056, "failures": [], "structure_relaxed_by_dft": {"cubic_cell_side_angstrom": 13.887, "positions_angstrom": {"In": [[2.549, 2.763, 4.86], [12.522, 3.077, 4.128], [8.061, 12.107, 8.487], [4.985, 0.361, 8.099], [13.121, 7.369, 6.468], [6.981, 9.102, 2.825], [11.981, 6.395, 9.691], [5.388, 4.423, 10.084], [0.989, 5.221, 2.383], [5.066, 12.762, 4.502], [1.799, 6.903, 10.283], [9.946, 9.365, 6.18], [10.942, 1.723, 8.335], [11.432, 11.822, 9.31], [8.954, 4.364, 10.579], [2.606, 2.726, 11.374], [9.453, 0.086, 11.412]], "S": [[7.365, 4.141, 8.469], [5.172, 7.368, 9.922], [1.451, 5.694, 13.846], [3.066, 4.144, 2.996], [13.443, 7.294, 11.594], [10.949, 7.392, 7.604], [5.771, 2.087, 6.402], [0.34, 1.621, 5.168], [7.518, 8.725, 6.409], [9.766, 7.048, 12.877], [6.912, 4.898, 12.075], [4.625, 2.097, 10.069], [9.56, 9.023, 13.315], [3.274, 5.141, 11.222], [9.563, 13.081, 2.112], [6.408, 8.525, 0.451], [11.902, 13.32, 11.527], [1.331, 2.165, 0.706], [2.668, 3.477, 7.235], [10.641, 2.462, 5.925], [7.858, 13.743, 13.283], [11.13, 3.938, 9.409], [2.76, 13.046, 2.814], [6.591, 9.7, 7.962], [1.521, 10.048, 12.604], [7.593, 9.665, 13.116], [9.304, 11.378, 10.553], [13.875, 10.435, 2.163], [10.712, 0.286, 3.453], [3.872, 9.571, 4.64], [8.62, 10.599, 4.072], [9.696, 6.867, 10.794], [12.657, 9.136, 1.076], [3.14, 1.965, 13.654], [1.165, 8.846, 6.751], [3.052, 11.26, 5.515], [5.322, 7.241, 3.511], [0.293, 5.824, 8.591], [6.707, 8.77, 9.801], [12.043, 9.126, 4.765], [0.01, 0.863, 13.649], [0.502, 12.811, 0.137], [13.18, 12.296, 1.826], [2.86, 7.163, 0.165], [12.702, 4.092, 1.974], [9.865, 5.16, 4.579], [7.862, 2.655, 3.6], [3.258, 12.98, 12.061], [8.752, 0.837, 9.079], [1.631, 12.128, 4.265], [8.854, 6.904, 4.158], [9.679, 2.718, 12.345], [6.062, 12.837, 9.977], [3.521, 8.118, 8.873], [13.619, 5.079, 5.424], [9.908, 11.111, 2.514], [2.783, 8.39, 12.426], [4.804, 1.406, 4.709], [10.153, 11.703, 7.058], [13.293, 10.218, 9.397], [2.609, 13.485, 8.195], [9.458, 7.622, 2.324], [2.859, 11.49, 8.674], [6.24, 12.482, 6.611], [5.821, 5.615, 4.651], [0.319, 2.561, 10.495], [1.052, 7.605, 3.244], [5.598, 6.055, 6.65], [6.482, 1.085, 12.284], [12.764, 0.037, 8.214], [7.483, 6.033, 7.522], [5.862, 11.563, 2.452], [9.461, 3.809, 3.06], [4.575, 12.674, 13.618]], "Sb": [[0.27, 3.457, 7.332], [13.047, 9.717, 11.753], [0.133, 0.149, 10.386], [4.297, 11.239, 10.647], [7.511, 2.902, 13.516], [2.509, 7.514, 5.247], [3.66, 11.116, 1.392], [8.946, 0.925, 5.052], [12.018, 7.556, 2.887]]}}, "notes_on_the_results": {"why_null": "Values of youngs_modulus_gpa, bulk_modulus_gpa and shear_modulus_gpa that aren't known to be sound are left out."}, "run_times": ["melt and quench on a learned NEP in LAMMPS, and an anneal on PET-MAD-S 1.6, of which only 4 hot melts are used here, 6 runs (100 atoms): 1,574 to 1,807 s each on 4 vCPUs (AMD EPYC).", "r²SCAN+rVV10 dynamics in the DFT code, for one of a quench's four stages, 16 runs (100 atoms): 273 to 423 s each on one H100.", "r²SCAN+rVV10 relaxation, 4 runs (100 atoms): 67 to 193 s each on 8 vCPUs (AMD EPYC, Intel Xeon).", "r²SCAN optical spectrum and HSE06 levels in the DFT code, 4 runs (100 atoms): 75 to 227 s each on 16 vCPUs (AMD EPYC, Intel Xeon).", "r²SCAN+rVV10 elastic constants in the DFT code, with the ions' moves proposed by the learned potential PET-MAD-S 1.6, 4 runs (100 atoms): 199 to 460 s each on 16 vCPUs (AMD EPYC, Intel Xeon).", "r²SCAN response to a field in the DFT code, 4 runs (100 atoms): 16 to 20 s each on one H100.", "r²SCAN+rVV10 force constants in the DFT code, along moves proposed by the learned potential PET-MAD-S 1.6, 4 runs (100 atoms): 138 to 312 s each on 16 vCPUs (AMD EPYC, Intel Xeon)."]}